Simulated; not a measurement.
{"formula": "In2Ge2O7", "space_group": "C2/m", "property": "Seebeck coefficient against doping and temperature", "of": {"carriers": "holes"}, "method": {"name": "Boltzmann equation at a constant relaxation time, on r²SCAN's bands with spin–orbit coupling", "program": "The DFT code and BoltzTraP2 26.3.1", "known_error": "In our only tests with gaps over 1 eV in r²SCAN, on three oxides and TiCoSb, whose gaps reach 2.2 eV, it fell short of all 14 measured coefficients, typically by a third."}, "notes": ["BoltzTraP2 interpolated the bands from 209 k-points that symmetry leaves distinct, and misses further points near the edges by about 2 meV.", "Each mass is that of one parabolic band with as many holes and the same conductivity or Seebeck coefficient.", "The values without an axis are for grains of all orientations side by side. In so low a symmetry the axes are the conductivity's principal ones, which are found anew at each doping and temperature.", "While one sign of carrier conducts, the coefficient depends on how the relaxation time changes with energy, and not on its length. The second set of values has scattering in proportion to the density of states, which in doped crystals missed measurements by more, nearly always falling short, and sometimes had the wrong sign.", "Doping only moves the Fermi level in the static crystal's bands, which is crude at 10²¹ per cm³. Phonon drag and polarons are left out, and whether the crystal can be so doped or so heated isn't calculated.", "The remaining notes are on the crystal's structure and ground state.", "The gap in r²SCAN is typically 20 to 30% too narrow, by our tests."], "caution": "Some of these results are doubtful; see the notes after them.", "structure": {"cell": {"a": 6.7, "b": 8.825, "c": 4.944, "beta": 102.47}, "sites": [["In", "4g", 0, 0.3072, 0], ["Ge", "4i", 0.2338, 0, 0.407], ["O", "2c", 0, 0, 0.5], ["O", "4i", 0.4087, 0, 0.7269], ["O", "8j", 0.2399, 0.1654, 0.2116]], "relaxed_in": "r²SCAN", "starting_structure": "a measured one from the Crystallography Open Database"}, "values": {"net_doping_per_cm3": [1e+18, 1e+19, 1e+20, 1e+21], "seebeck_coefficient_microvolt_per_K": {"300 K": [699, 502, 309, 148], "600 K": [817, 619, 422, 232], "900 K": [871, 673, 475, 280]}, "seebeck_coefficient_with_scattering_by_density_of_states_microvolt_per_K": {"300 K": [606, 408, 215, 52], "600 K": [729, 531, 334, 149], "900 K": [800, 602, 404, 213]}, "seebeck_coefficient_by_axis_microvolt_per_K": {"best conducting": {"300 K": [683, 485, 292, 134], "600 K": [799, 600, 403, 214], "900 K": [851, 652, 454, 259]}, "second": {"300 K": [758, 560, 364, 182], "600 K": [848, 650, 452, 258], "900 K": [892, 694, 496, 299]}, "third": {"300 K": [720, 522, 328, 158], "600 K": [844, 646, 448, 260], "900 K": [905, 707, 509, 315]}}, "conductivity_over_relaxation_time_1e18_per_ohm_m_s": {"300 K": [0.0086, 0.085, 0.82, 6.4], "600 K": [0.0048, 0.048, 0.47, 4.3], "900 K": [0.0035, 0.035, 0.35, 3.3]}, "conductivity_over_relaxation_time_by_axis_1e18_per_ohm_m_s": {"best conducting": {"300 K": [0.018, 0.18, 1.7, 12], "600 K": [0.0089, 0.089, 0.87, 7.7], "900 K": [0.0059, 0.059, 0.58, 5.4]}, "second": {"300 K": [0.0038, 0.038, 0.38, 3.8], "600 K": [0.003, 0.03, 0.3, 2.9], "900 K": [0.0025, 0.025, 0.25, 2.4]}, "third": {"300 K": [0.0037, 0.037, 0.36, 3.0], "600 K": [0.0025, 0.025, 0.25, 2.3], "900 K": [0.0021, 0.021, 0.21, 2.0]}}, "fermi_level_below_the_valence_band_top_eV": {"300 K": [-0.15, -0.09, -0.03, 0.05], "600 K": [-0.37, -0.25, -0.13, -0.01], "900 K": [-0.62, -0.44, -0.26, -0.08]}, "conductivity_mass_in_electron_masses": {"300 K": [3.3, 3.3, 3.4, 4.4], "600 K": [5.9, 5.9, 5.9, 6.5], "900 K": [8.1, 8.1, 8.1, 8.5]}, "seebeck_mass_in_electron_masses": {"300 K": [4.9, 4.9, 5.1, 6.0], "600 K": [6.1, 6.1, 6.2, 6.3], "900 K": [6.2, 6.2, 6.2, 6.2]}, "highest_power_factor_over_relaxation_time_1e10_W_per_m_K2_s": {"300 K": 14, "600 K": 23, "900 K": 26}, "doping_at_that_power_factor_per_cm3": {"300 K": 1e+21, "600 K": 1e+21, "900 K": 1e+21}, "seebeck_coefficient_at_that_power_factor_microvolt_per_K": {"300 K": 148, "600 K": 232, "900 K": 280}, "gap_of_these_bands_eV": 2.75}, "ground_state": {"method": "r²SCAN", "program": "dft", "energy_above_hull_meV_per_atom": 0, "magnetic_order": "none"}, "notes_on_the_results": {"notes": ["The bands have a gap of 2.75 eV, against a gap of 2.75 eV without spin–orbit coupling.", "Within 0.3 eV of their top, the valence bands have maxima at Γ (one valley), at a point near k = (0.28, 0, 0.38) (2 valleys, 0.06 eV lower), at a point near k = (0.72, 0, −0.55) (2 valleys, 0.20 eV lower), at a point near k = (0.17, 0, −0.49) (2 valleys, 0.24 eV lower) and further off at other points. Here k is in the reciprocal axes of the conventional cell. Valleys with a barrier of under 15 meV between them count as one.", "The highest power factor is sought among the dopings of 10¹⁷ to 10²¹ per cm³ that give the coefficient the carriers' own sign, and leave the Fermi level within 0.5 eV of the gap. At 300, 600 and 900 K it is still rising at one of those limits."]}, "run_times": {"this_property": ["r²SCAN+SOC single point with band energies, 3 runs (11 atoms, 75 k-points): from 18 s (bands at 46 k-points) to 25 s (bands at 102 k-points) on 16 vCPUs (AMD EPYC), summing to 66 s.", "BoltzTraP2, band interpolation and Boltzmann transport (11 atoms, 9 bands, 209 irreducible k-points): 8 s on 4 vCPUs (Intel Xeon).", "BoltzTraP2, band interpolation and search for valleys (11 atoms, 9 bands, 209 irreducible k-points): 3 s on 4 vCPUs (Intel Xeon).", "Together these used 18 vCPU-minutes."]}}